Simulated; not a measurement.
{"formula": "Cd2ZnTe2Se", "space_group": "Cmc2_1", "property": "point defect", "of": {"defect": "F on Te's site"}, "method": {"name": "HSE06 supercell at one k-point, with the atoms held where r²SCAN+rVV10 left them after a search in PBEsol, and corrected for its size", "program": "VASP 6.6.1, with our DFT code for the band gap and the permittivities, and pydefect 0.10.1 for the correction", "known_error": "Twenty donors' levels were 0.13 eV from measured ones on average, but the eight deeper than 0.1 eV were 0.3 off and the worst 1.2."}, "notes": ["Charges from +1 to −3 were calculated, in a supercell of 48 atoms whose images lie 10.4 Å apart. There, at one mean-value k-point, away from Γ, VASP relaxed 19 defect structures with PBEsol, and then, with r²SCAN+rVV10, the best at each charge that the defect held. A relaxation stops, often at its first step in the second functional, once it is predicted to gain under 4 meV more in the first or 8 meV in the second, and that gain is counted. One that runs out of steps may have up to 50 meV left. The size correction (after Kumagai and Oba) uses a static permittivity of 10.0 to 10.5 by axis.", "Only the nearest neighbours are listed, so longer bonds may be left out.", "The remaining notes are on the crystal's structure and ground state.", "The gap in r²SCAN+rVV10 is typically 20 to 30% too narrow, by our tests.", "With spin–orbit coupling a gap in r²SCAN+rVV10 is usually too narrow, so it needn't be nearer the real one than the gap without."], "values": {"host_band_gap_eV": 1.75, "stable_charges": [1, -1], "transition_levels": [{"charges": "+1/-1", "above_valence_band_eV": 1.42, "below_conduction_band_eV": 0.33}]}, "structure": {"cell": {"a": 13.283, "b": 7.594, "c": 7.158}, "sites": [["Cd", "8b", 0.1564, 0.1779, 0], ["Zn", "4a", 0, 0.3558, 0.4768], ["Te", "8b", 0.1562, 0.1794, 0.6063], ["Se", "4a", 0, 0.3562, 0.1321]], "relaxed_in": "r²SCAN+rVV10", "starting_structure": "a calculated one from the Alexandria database"}, "ground_state": {"method": "r²SCAN+rVV10", "program": "our DFT code", "energy_above_hull_meV_per_atom": 30, "magnetic_order": "none"}, "notes_on_the_results": {"notes": ["VASP then ran HSE06 on three of the defect's structures and on the perfect cell, with the atoms held. Those are the states that were stable in r²SCAN or might become so, and the hybrid hasn't tested any other charge. The valence-band top is the perfect cell's highest level, moved by r²SCAN's step from its k-point to the true top, and the gap of 1.7 eV is HSE06's by our DFT code. These values leave out spin–orbit coupling, which narrows the ground state's gap by 0.20 eV.", "As the Fermi level rises through the gap, the defect's charge goes from +1 to −1. (+1/−1) lies 1.42 eV above the valence-band top and 0.33 eV below the conduction-band bottom. It takes more than one electron at once (negative U), and there the charge 0 lies 0.31 eV higher by a hydrogen-like estimate.", "Counting from the valence-band top, the study from r²SCAN+rVV10's energies, in the same gap, has (+1/−1) at 1.17 eV.", "At a charge of +1, it has 1 Zn at 1.98 Å and 1 Cd at 2.26 Å, where Te had 1 Zn at 2.64 Å and 3 Cd at 2.82 Å (of which 2 Cd are now 3.71 to 3.98 Å away), and lies 0.8 Å off the site. At a charge of −1, it has 1 Zn at 1.94 Å and 3 Cd at 2.42 to 2.97 Å, where Te had 1 Zn at 2.64 Å and 3 Cd at 2.82 Å, and lies 1.1 Å off the site, and one Cd atom has moved 1.2 Å towards the defect's site."]}, "run_times": {"this_property": ["Our DFT code, r²SCAN single point, 2 runs (12 atoms): 11 s (36 k-points) and 20 s (120 k-points) on 4 vCPUs (AMD EPYC 9R45).", "Our DFT code, r²SCAN single point with band energies, 3 runs (12 atoms): from 31 s (64 k-points, bands at 4 k-points) to 43 s (36 k-points, bands at 51 k-points) on 4 vCPUs (Intel Xeon), summing to 1.9 min.", "Our DFT code, HSE06 single point (12 atoms, 48 k-points): 3.2 min on 16 vCPUs (AMD EPYC).", "Our DFT code, r²SCAN DFPT Γ-point phonons, permittivity and Born charges with their ground state (12 atoms, 72 k-points, 6×6×6 k-mesh for the density and further k-points of its own for the field's response): 3.8 min on 16 vCPUs (Intel Xeon).", "pydefect, finite-size charge corrections, 23 runs: 2 to 3 s each on 4 vCPUs, summing to 55 s.", "Its runs, timed or not, include those on the perfect crystal, and the semilocal search for the defect's structures."]}}